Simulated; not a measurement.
{"formula": "La6As3P2O", "space_group": "C2/m", "property": "optical response and colour of a metal", "method": {"name": "r²SCAN+rVV10", "program": "dft", "known_error": "In our tests on 21 metals, its reflectance near 633 nm missed the measured one by 4 percentage points in the median, but by 19 to 28 in copper, TiN and AuAl₂, and in an earlier test by 38 in VN."}, "notes": ["The spectrum is that of independent particles, without local fields or spin–orbit coupling. The free electrons' damping isn't calculated, but taken as 0.1 eV. The transitions between bands are smeared by 0.1 eV, and their lifetimes, which would smooth peaks and dips, are left out.", "A reflectance is a flat surface's at normal incidence, and the colour is that of its mirror reflection in daylight. They and ε are means over polarisations. The film is free-standing and has that mean ε, and the sunlight is AM1.5G. The sphere is far smaller than the wavelength, and a value for a range is a mean over photon energy.", "r²SCAN+rVV10 misplaces the f levels of La, so the transitions from or to them are unreliable.", "The lowest plasmon is taken as the first energy at which ε₁ rises through zero with an ε₂ under 2, or under 5 if that zero is sharp. The strongest peak of energy loss can lie far higher."], "structure": {"cell": {"a": 18.372, "b": 4.238, "c": 8.455, "beta": 103.48}, "sites": [["La", "4i", 0.1571, 0, 0.5818], ["La", "4i", 0.1684, 0, 0.0821], ["La", "4i", 0.4997, 0, 0.7348], ["As", "2a", 0, 0, 0], ["As", "4i", 0.3318, 0, 0.6632], ["P", "4i", 0.3369, 0, 0.1711], ["O", "2c", 0, 0, 0.5]], "relaxed_in": "r²SCAN+rVV10", "starting_structure": "a calculated one from the Alexandria database"}, "values": {"unscreened_plasma_energy_of_free_electrons_eV": 2.82, "least_unscreened_plasma_energy_over_polarisations_eV": 2.65, "polarisation_of_plasmon_and_onset": "none, as they are those of the mean ε", "lowest_plasmon_eV": 0.84, "interband_onset_eV": null, "width_of_clear_window_above_plasmon_eV": 0.26, "reflectance_percent": {"450 nm": 30, "550 nm": 30, "633 nm": 33, "650 nm": 33}, "permittivity_at_633_nm": {"ε1": 7.9, "ε2": 7.8}, "interband_ε2": {"0.5 eV": 1.0, "0.75 eV": 0.31, "1 eV": 0.46, "1.25 eV": 2.5, "1.5 eV": 5.6, "2 eV": 7.7, "3 eV": 7.0, "5 eV": 7.8}, "colour_CIELAB": {"L*": 62, "a*": 3, "b*": 1, "C*": 3}, "sunlight_absorbed_by_an_opaque_piece_percent": 67, "daylight_through_a_10_nm_film_percent": 49, "width_of_hyperbolic_range_eV": 0.0, "absorption_of_a_small_sphere_in_water_um2_per_um3": {"400 to 700 nm": 11, "700 to 1350 nm": 3.5}, "mean_interband_ε2_from_800_to_2500_nm": 1.7}, "ground_state": {"method": "r²SCAN+rVV10", "program": "dft", "energy_above_hull_meV_per_atom": 84, "magnetic_order": "none"}, "notes_on_the_results": {"notes": ["The free electrons' plasma energy is 2.82 eV (2.9 along b, 2.9 at 49° from c and 2.6 at 36° from a). With the transitions between bands, the lowest plasmon lies at 0.84 eV, where the mean ε₁ rises through zero and ε₂, with the free electrons' part, is 1.6.", "Up to 8 eV, the mean ε₂ of the transitions between bands has local peaks of 7.7 at 2.0 eV, 9.7 at 4.2 eV and 8.6 at 6.4 eV. It is already over 1 at 0.3 eV, the lowest energy that is looked at, so no onset is given. But it falls under 1 higher up. Counting only energies below 5 eV, it stays there longest from 0.51 eV, and that stretch ends at 1.11 eV. It stays under 1 from the plasmon up to 1.11 eV, which is a clear window of 0.26 eV.", "Between 0.5 and 5 eV, a small sphere of it in water absorbs with its most prominent peak at 0.76 eV, where its cross-section for each volume is 37 μm² per μm³ and ε is −3.4 + 2.0i for the polarisation that absorbs most. By 5 eV that cross-section has risen further, to 46. The sphere's plasmon needs ε₁ near −3.5 and a small ε₂.", "From 6.47 eV to 6.73 eV, ε₁ is negative for one polarisation and positive for another. But to count as hyperbolic it has to be larger in size than ε₂ in both, and no such range is 0.05 eV wide. Within that stretch it comes nearest at 6.57 eV, where ε is −0.56 + 8.5i along b and 0.53 + 8.4i at 8° from a."]}, "run_times": {"this_property": ["r²SCAN+rVV10 single point with independent-particle optics (12 atoms, 200 k-points, 100-point k-mesh for the optics, 225 bands, k·p interpolation between the k-points): 1.8 min on 16 vCPUs (Intel Xeon)."]}}